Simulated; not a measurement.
{"formula": "Ag2InAlSe4", "space_group": "I-4", "property": "point defect", "of": {"defect": "Al on In's site"}, "method": {"name": "r²SCAN+rVV10 supercell at one k-point, searched from several starting structures in PBEsol, corrected for its size, and set against HSE06's band edges", "program": "VASP 6.6.1, with our DFT code for the band edges and the permittivity, and pydefect 0.10.1 for the correction", "known_error": "This sort of defect wasn't checked systematically, but donors' levels deeper than 0.1 eV were 0.4 eV from measured ones on average, and anion vacancies' 0.6 eV; formation energies were 0.5 eV off for Schottky and Frenkel pairs, nearly all in halides, and a like calculation of neutral oxygen vacancies was 0.8 eV off."}, "notes": ["Charges from +2 to −2 were calculated, in a supercell of 48 atoms whose images lie 11.1 Å apart. There, at one mean-value k-point, away from Γ, VASP relaxed twelve defect structures with PBEsol, and then, with r²SCAN+rVV10, the best at each charge that the defect held. A relaxation stops, often at its first step in the second functional, once it is predicted to gain under 4 meV more in the first or 8 meV in the second, and that gain is counted. One that runs out of steps may have up to 50 meV left. The size correction (after Kumagai and Oba) uses a static permittivity of 9.6 to 9.7 by axis.", "An electron that might trap itself beside it wasn't sought. Only the nearest neighbours are listed, so longer bonds may be left out.", "The remaining notes are on the crystal's structure and ground state.", "r²SCAN+rVV10 puts Cu's and Ag's filled d levels too high, so such a compound's gap is typically 0.6 to 1.1 eV too narrow, and can close."], "values": {"host_band_gap_eV": 1.61, "stable_charges": [0], "transition_levels": [], "formation_energy_with_fermi_level_at_valence_band_top_eV": {"0": 0.05}, "formation_energy_with_fermi_level_in_mid_gap_eV": 0.05, "growth_for_these_energies": {"favours_the_defect": "most", "chemical_potentials_from_elements_at_0_K_eV": {"Al": -1.64, "In": -0.78}, "in_equilibrium_with": ["solid AgAlSe₂ from the Materials Project"]}}, "structure": {"cell": {"a": 6.051, "c": 11.316}, "sites": [["Ag", "2a", 0, 0, 0], ["Ag", "2c", 0, 0.5, 0.25], ["In", "2b", 0, 0, 0.5], ["Al", "2d", 0, 0.5, 0.75], ["Se", "8g", 0.2292, 0.2652, 0.632]], "relaxed_in": "r²SCAN+rVV10", "starting_structure": "a calculated one from the Materials Project"}, "ground_state": {"method": "r²SCAN+rVV10", "program": "our DFT code", "energy_above_hull_meV_per_atom": 1, "magnetic_order": "none"}, "notes_on_the_results": {"notes": ["Aligned by the mean electrostatic potential, HSE06's valence-band top lies 0.38 eV below r²SCAN+rVV10's, and its conduction-band bottom 0.21 eV above r²SCAN+rVV10's, whose gap is 1.01 eV with the supercell's settings. Unless it is said below, a deep level stays put while those edges move, so its depth changes by that edge's shift.", "The defect is neutral at every Fermi level, with no level in the gap.", "At a charge of 0, it has 4 Se at 2.41 Å, where In had 4 Se at 2.59 Å."]}, "run_times": {"this_property": ["Our DFT code, r²SCAN single point, 2 runs (8 atoms): 12 s (200 k-points) and 14 s (4×4×4 k-mesh) on 4 vCPUs.", "Our DFT code, r²SCAN single point with band energies, 3 runs (8 atoms): from 7 s (5×5×5 k-mesh, bands at 4 k-points) to 13 s (4×4×4 k-mesh, bands at 3 k-points) on 4 vCPUs, summing to 31 s.", "Our DFT code, HSE06 single point with band energies (8 atoms, 75 k-points, bands at 2 k-points): 43 s on 16 vCPUs (AMD EPYC).", "Our DFT code, r²SCAN DFPT Γ-point phonons, permittivity and Born charges with their ground state (8 atoms, 5×5×5 k-mesh, 8×8×8 k-mesh for the density and further k-points of its own for the field's response): 3.4 min on 4 vCPUs (AMD EPYC).", "pydefect, finite-size charge corrections, 11 runs: 2 s each on 4 vCPUs, summing to 22 s.", "Its runs, timed or not, include those on the perfect crystal, and any on an element, but not those behind its hull of competing phases."]}}